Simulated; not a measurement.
{"formula": "WC", "space_group": "P-6m2", "property": "sound speeds, the Debye temperature, and rough estimates of the thermal conductivity", "method": {"name": "Christoffel's equation for sound, starting from the crystal as relaxed in PBE", "program": "dft", "run_in": "PBE", "by_quantity": ["Debye temperature, longitudinal speed of sound, transverse speed of sound: PBE, from the elastic constants"], "in_general": "The elastic constants, from strained cells in the ground state's own method, give the speeds and the Debye temperature. Cahill's model gives the conductivity of a glass, and Slack's formula a rough one for the crystal, with no scattering calculated and the anharmonicity guessed from Poisson's ratio. In our test on 51 measured crystals, with r²SCAN's elastic constants, Slack's was typically off by a factor of 2.6, either way. The ground state's own program gives the stresses. Our own scripts fit the elastic constants to them, and apply the published formulas."}, "structure": {"cell": {"a": 2.922, "c": 2.847}, "sites": [["W", "1a", 0, 0, 0], ["C", "1d", "1/3", "2/3", 0.5]], "relaxed_in": "PBE", "starting_structure": "a measured one from the Crystallography Open Database"}, "values": {"longitudinal_sound_speed_of_a_polycrystal_in_km/s": 7.02, "shear_sound_speed_of_a_polycrystal_in_km/s": 4.27, "Debye_mean_of_the_sound_speeds_in_km/s": 4.7, "highest_sound_speed_in_any_direction_in_km/s": 7.82, "lowest_sound_speed_in_any_direction_in_km/s": 3.9, "acoustic_impedance_of_a_polycrystal_in_MRayl": 108.4, "Debye_temperature_from_the_elastic_constants_in_K": 638, "least_lattice_thermal_conductivity_at_300_K_by_Cahill's_model_in_W/(m_K)": 1.41, "lattice_thermal_conductivity_at_300_K_by_Slack's_formula_in_W/(m_K)": null}, "notes_on_the_results": {"notes": ["Sound, from the elastic constants by the DFT code's PBE: in a polycrystal 7.02 km/s lengthwise and 4.27 in shear, from a bulk modulus of 386 GPa, a shear modulus of 281 GPa and a density of 15.45 g/cm³. Its acoustic impedance is 108.4 MRayl.", "The three waves' speeds in km/s are 6.73, 4.41 and 3.90 along a; 7.82, 4.41 and 4.41 along c. Over all directions they range from 3.90 to 7.82.", "Debye temperature: 638 K, from a mean speed of 4.70 km/s, which is over the single crystal's directions and weights the slowest waves most.", "Cahill's model gives 1.41 W/(m K) at 300 K for the conductivity that its lattice would have as a glass, which is roughly the least that it could have.", "In PBE it is a metal, whose electrons carry and scatter heat, so Slack's estimate is left out."]}, "run_times": {"this_calculation": ["PBE relaxation in a fixed cell for the elastic constants, 2 runs (2 atoms, 22,736 k-points, 1 step): 10 to 17 s each on 4 vCPUs (Intel Xeon).", "PBE relaxation in a fixed cell for the elastic constants, 2 runs (2 atoms, 22,736 k-points, 3 steps): 67 to 77 s each on 16 vCPUs (Intel Xeon).", "Together these used 40 vCPU-minutes."]}}